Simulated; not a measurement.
{"formula": "Au6Ga2Al", "space_group": "P-62m", "property": "Mössbauer parameters", "of": {"nucleus": "197Au"}, "method": {"name": "r²SCAN", "program": "dft", "known_error": "Those of linear gold(I) were 11 to 38% too small, and those of square-planar gold(III) up to 1.9 mm/s off, most of all where the measured one is near zero."}, "notes": ["Spin–orbit coupling is left out, which can move the gradients at and beside Au. In our tests it moved some heavy elements' by next to nothing, and Bi's in Bi₂Se₃ by over half.", "The line was fitted to shifts from −1.47 to +2.45 mm/s, so one outside that range may be further off."], "caution": "The crystal's structure or ground state is in some doubt; see the notes after the results.", "structure": {"cell": {"a": 6.759, "c": 3.977}, "sites": [["Au", "3f", 0.2576, 0, 0], ["Au", "3g", 0.6027, 0, 0.5], ["Ga", "2c", "1/3", "2/3", 0], ["Al", "1b", 0, 0, 0.5]], "relaxed_in": "r²SCAN", "starting_structure": "a calculated one from the Alexandria database"}, "values": {"sites": {"Au1": {"isomer_shift_mm_per_s": null, "quadrupole_splitting_mm_per_s": 0.81, "Vzz_1e21_V_per_m2": 7.14, "asymmetry": 0.64, "Vzz_axis": "along c"}, "Au2": {"isomer_shift_mm_per_s": null, "quadrupole_splitting_mm_per_s": 0.54, "Vzz_1e21_V_per_m2": 4.93, "asymmetry": 0.41, "Vzz_axis": "at right angles to c"}}}, "ground_state": {"method": "r²SCAN", "program": "dft", "energy_above_hull_meV_per_atom": 95, "magnetic_order": "none"}, "notes_on_the_results": {"notes": ["The parameters are for atoms at rest. Velocities are for the γ ray of 77.3 keV. The splitting has the sign of eQVzz, for the ground level's tabulated quadrupole moment Q of +547 mb (Stone, IAEA, INDC(NDS)-0833, 2021). A site's number counts its element's sites in the structure's order.", "At Au1 the isomer shift comes out as +2.49 mm/s.", "At Au2 the isomer shift comes out as +1.22 mm/s.", "By Löwdin's projections in the DFT code, Au1's d orbitals hold 9.63 electrons, and dxy + dx²−y² − (dxz + dyz)/2 − dz² is −0.03, with z along the axis of Vzz; Au2's d orbitals hold 9.69 electrons, and dxy + dx²−y² − (dxz + dyz)/2 − dz² is −0.01, with z along the axis of Vzz. These counts move charge from anions to cations, so they compare only between sites with like neighbours, and to about 0.03 electron. A positive imbalance makes Vzz more positive, but uneven p orbitals, which aren't counted, often outweigh it.", "The isomer shift is against a source in Pt, from the density at the nucleus by a straight line that is fitted to the measured shifts of 12 sites. It misses those by nearly a fifth of their range, so the shift isn't given as a value.", "The remaining notes are on the crystal's structure and ground state.", "Started from a learned potential's guess instead, DFT relaxes the crystal into another form, with space group P-62m and 16.94 Å³ per atom, which is 19 meV per atom lower, and which the energy above the hull doesn't count."]}, "run_times": {"this_property": ["r²SCAN single point with electric field gradients (9 atoms, 3,024 k-points): 1.9 min on 4 vCPUs (Intel Xeon).", "r²SCAN single point with electric field gradients on a coarser k-mesh as a check (9 atoms, 1,600 k-points): 53 s on 4 vCPUs (Intel Xeon).", "r²SCAN single point (9 atoms, 832 k-points): 47 s on 4 vCPUs (Intel Xeon).", "Together these used 14 vCPU-minutes."]}}